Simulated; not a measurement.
{"material": "amorphous Si₆₂Al₃₈ oxynitride with 43% N", "nominal_atomic_percent": {"Al": 15.26, "N": 25.73, "O": 34.11, "Si": 24.9}, "how_its_cells_were_made": "The learned potential PET-MAD-S 1.6 cooled 6 melts of about 97 atoms (starting temperature 4000 to 4300 K) at 87 to 94 K/ps, with its pressure corrected to DFT's, to 45% of their starting temperature, and then to 300 K in a few ps. VASP, in r²SCAN+rVV10 without spin, then relaxed each glass's atoms and volume at 0 K. Springs kept the hot anions from pairing. So fast a quench leaves more disorder than a real glass has, and the composition may really crystallise or unmix.", "cell": "Number 3 of 6. One cell's values scatter about the glass's.", "atoms_in_the_cell": {"Al": 15, "N": 25, "O": 33, "Si": 24}, "structure": {"method": "A learned potential's quench, last relaxed in r²SCAN+rVV10 by our DFT code.", "cubic_cell_side_angstrom": 10.303, "positions_angstrom": {"Al": [[0.2, 4.1, 4.68], [2.67, 3.1, 3.22], [5.29, 1.56, 10.3], [5.07, 4.34, 4.72], [7.0, 0.22, 8.04], [6.29, 8.81, 2.49], [2.24, 0.27, 8.33], [8.2, 5.28, 5.91], [6.0, 7.06, 7.45], [0.16, 7.27, 4.55], [5.87, 1.06, 3.11], [2.74, 7.69, 8.75], [1.06, 4.39, 8.06], [9.2, 4.14, 9.73], [4.66, 7.52, 4.44]], "N": [[7.63, 6.73, 6.68], [10.11, 3.02, 8.42], [9.71, 8.56, 5.63], [4.31, 3.87, 3.11], [3.04, 1.9, 7.58], [2.57, 4.25, 9.1], [1.32, 10.01, 4.33], [0.99, 0.85, 9.61], [9.33, 3.05, 3.47], [9.74, 0.39, 2.31], [3.42, 1.66, 0.05], [2.31, 2.16, 4.74], [1.34, 2.47, 1.79], [6.98, 4.73, 4.54], [8.66, 3.4, 6.01], [0.16, 7.98, 2.78], [1.73, 4.37, 6.22], [4.47, 3.3, 6.06], [6.04, 0.16, 9.55], [4.87, 9.03, 1.2], [4.87, 4.54, 0.25], [5.84, 0.81, 6.73], [2.03, 9.94, 1.65], [5.94, 9.69, 4.06], [5.19, 2.8, 8.74]], "O": [[1.34, 4.43, 3.32], [3.51, 8.28, 3.37], [8.52, 6.24, 2.77], [5.69, 2.28, 1.56], [8.46, 1.32, 8.23], [1.2, 7.8, 9.46], [7.47, 9.3, 6.94], [9.29, 7.01, 0.33], [2.79, 6.67, 7.35], [9.72, 5.67, 5.02], [3.57, 6.8, 9.96], [9.21, 2.32, 0.57], [6.04, 7.03, 3.28], [5.57, 5.41, 7.96], [10.15, 5.57, 8.68], [7.01, 0.33, 1.94], [10.11, 4.63, 0.89], [3.48, 9.34, 8.96], [10.01, 1.09, 6.18], [1.47, 9.72, 7.06], [2.44, 5.11, 1.28], [9.26, 8.11, 8.27], [5.71, 7.95, 8.9], [6.7, 4.68, 1.98], [1.78, 6.85, 4.94], [3.83, 0.66, 3.08], [3.78, 10.24, 5.59], [5.17, 8.16, 6.08], [4.12, 5.89, 5.15], [6.7, 2.14, 4.17], [7.49, 4.25, 9.48], [8.83, 10.24, 10.16], [8.0, 8.53, 1.79]], "Si": [[3.36, 5.27, 10.25], [2.81, 0.55, 4.48], [5.91, 4.39, 9.14], [7.91, 3.13, 4.42], [9.89, 2.1, 2.16], [0.73, 9.59, 2.77], [4.89, 2.09, 7.15], [5.3, 3.88, 1.76], [7.05, 5.72, 3.14], [1.13, 4.3, 1.67], [10.09, 7.16, 9.23], [8.41, 10.12, 1.39], [5.41, 9.82, 5.66], [9.65, 1.3, 9.55], [3.39, 2.79, 9.07], [3.56, 9.38, 2.2], [2.8, 2.96, 6.14], [0.43, 9.9, 5.85], [9.21, 7.37, 1.87], [2.6, 5.97, 5.94], [5.06, 9.14, 9.76], [9.32, 2.26, 7.09], [1.94, 1.11, 0.69], [8.55, 8.13, 6.81]]}}, "density": {"method": "The volume that VASP's r²SCAN+rVV10 gave after the learned potential's quench.", "known_error": "It was 4% from the measured density (root mean square) in 45 oxide glasses and dense films.", "g_per_cm3": 2.97}, "thermal_conductivity": {"method": "Calculated by the harmonic theory of Allen and Feldman, in r²SCAN+rVV10 without spin, by our plane-wave PAW DFT code. That relaxed the cell's atoms again at its volume, to 0.003 eV/Å, and found its force constants by perturbation theory, at 500 eV and Γ. They were interpolated to 4×4×4 wavevectors, with the long-ranged forces of the Born charges. A mode's diffusivity sums its couplings to the others by the heat flux, and we gave that sum's delta function a Gaussian's standard deviation of 1.7 meV, which is four spacings of the lower half of the modes. The modes have Bose–Einstein statistics, and the structure is frozen at every temperature. Anharmonicity, the long free paths of sound waves, any electrons' heat and a film's interfaces are left out.", "known_error": "It usually reads low, and it failed its check on films. For about 55 bulk oxide glasses at room temperature, it gave a median 0.8 of the measured value, and 0.65 to 1.1 for eight in ten. About a quarter of those were measured as diffusivities, which we multiplied by our own heat capacities. For 19 oxide and nitride films the median was 0.8 too, but that range was 0.5 to 1.6, and it predicted the changes between one laboratory's films no better than assuming none. In–Zn and In–Ga–Zn oxides read 0.45 to 0.75, and no oxide of Hf or Zr could be checked. Other temperatures are nearly unchecked, and the cold values can be much lower still, as Si₃N₄'s was at 100 K.", "at_300_k_w_per_m_k": 1.29, "along_x_y_and_z_at_300_k_w_per_m_k": [1.24, 1.32, 1.31], "by_temperature_w_per_m_k": {"100 K": 0.5, "150 K": 0.789, "200 K": 1.01, "250 K": 1.17, "300 K": 1.29, "400 K": 1.45, "500 K": 1.55, "600 K": 1.61}}, "dielectric_response": {"method": "Perturbation theory in r²SCAN+rVV10 by our DFT code, on a shifted 2×2×2 mesh, with the ions' part from the harmonic modes at Γ. One soft mode can dominate that part in a cell.", "known_error": "These weren't themselves checked against measurements. In 356 oxide cells both constants were a median 2% above those of a method in VASP, whose static constant erred by about 25% against measured oxides. That one was 1.6 to 1.8 times too high for five of nine films with much La or Zr, and only 0.4 to 0.6 of the four highest measured constants, those of Nb₂O₅, SrTa₂O₆, LaLuO₃ and a bismuth borate.", "electronic_dielectric_constant": 3.23, "static_dielectric_constant": 8.01, "mean_born_charges_e": {"Al": 2.85, "N": -2.24, "O": -1.91, "Si": 3.19}}, "run_times": ["r²SCAN+rVV10 relaxation, perturbation theory with a field and Allen–Feldman sums in our DFT code (97 atoms): 332 s on 16 vCPUs (AMD EPYC)."]}